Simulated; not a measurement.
{"property": "how strain changes a hop's barrier", "host": "zinc-blende InP", "formula": "InP", "defect": "an interstitial He", "symbol": "He_i", "method": "Plane-wave PAW DFT, in a supercell of 256 sites with one k-point away from Γ, Gaussian smearing of 0.01 eV and no symmetry, at 0 K and without vibrations, dispersion or spin–orbit coupling. The starts are the lowest form and the highest saddle of the lowest path for long-range travel that a search with elastic bands had found in r²SCAN, without strain and with an older build. r²SCAN relaxed the atoms to 0.005 eV/Å without strain, and to 0.01 at each strain of the series. The saddle, to twice those forces, came from a minimum-mode search that tested its curvature and order once but not its ends, and was mostly followed by relaxations across that mode and our own Newton steps along it. HSE06 and PBEsol each moved the atoms again, without strain. Each method has its own lattice and elastic constants, and its cutoff's middle is 450 eV in r²SCAN, 390 eV in HSE06 and 390 eV in PBEsol. Each relaxed cell was searched for lower electronic states. A strained one starts from the unstrained structure and magnetic order, so another form may come lower under strain. Dipoles come from the stress less the perfect supercell's, averaged over the defect's own symmetry.", "known_error": "This kind missed its check against measurements. The main methods missed five measured migration volumes, all small, by 93% of their mean size on average. Only one was in a host with a gap, germanium, where r²SCAN has the right sign but over twice the size. No saddle's anisotropy was checked. A migration volume can depend on the supercell's size, mostly in oxides and Ge. In r²SCAN a larger supercell changed 13 of 77 migration volumes by over 10% and 0.5 Å³, with a median of 19% among those. Ten of them were among the 32 in oxides, and two among the five in Ge.", "definitions": "Strain and stress are positive in tension. The conventional cell's a lies along x and its b in the plane of x and y, and tensors are listed as xx, yy, zz, yz, xz and xy. The elastic dipole is minus the formation energy's slope in the strain, with the atoms' chemical potentials fixed. The relaxation volume is that energy's slope in the pressure, where 1 Å³ is 6.24 meV/GPa. It's the crystal's change of volume at a fixed number of sites. An atom's listed neighbours are only its nearest, and may leave out bonds that are over about a tenth longer. The barrier is the saddle's energy over the lowest form's, which needn't lie beside it, and leaves out the defect's formation. The migration dipole is the saddle's less the mean over the lowest form's orientations, and a positive migration volume means that pressure raises the barrier. Under biaxial strain the crystal is a film on the named plane with a free face, and under uniaxial stress a bar along the named direction with free sides, both by linear elasticity. Slopes are for the printed orientation under each equivalent plane or direction. The series takes at each sign the one that lowers the energy most, as if the defect could turn, and does so for the form and the saddle separately, so it gives the easiest copy of this hop, which needn't be enough for long-range travel. The barrier's slopes hold only while a strain splits the lowest form's orientations by less than kT.", "notes": ["Another form lay within 0.15 eV of the lowest, and could fall below it under strain.", "This charge needn't be the stable one at a given Fermi level."], "host_crystal": {"space_group": "F-43m", "a_b_c_Å": {"r²SCAN": [5.907, 5.907, 5.907], "HSE06": [5.902, 5.902, 5.902], "PBEsol": [5.878, 5.878, 5.878]}, "volume_per_atom_Å3": {"r²SCAN": 25.76, "HSE06": 25.7, "PBEsol": 25.39}, "bulk_modulus_GPa": {"r²SCAN": 68, "HSE06": 69, "PBEsol": 67}, "elastic_constants_in_r²SCAN_GPa": {"C11": 98, "C12": 53, "C44": 46}, "band_gap_eV": {"r²SCAN": 1.03, "HSE06": 1.36, "PBEsol": 0.57}, "gap_under_pressure_meV_per_GPa": {"r²SCAN": 85.5, "HSE06": 88.5, "PBEsol": 80.2}}, "lowest_form": {"charge": 0, "net_spin_μB": 0, "structure_in_r²SCAN": {"point_group_within_0.04_Å": "-43m", "in_words": "One He lies between the sites, with 4 In at 2.62 Å and 6 P at 2.95 Å.", "nearest_atoms_Å": ["He 0.00 0.00 0.00", "In -1.51 1.51 1.51", "In 1.51 -1.51 1.51", "In -1.51 -1.51 -1.51", "In 1.51 1.51 -1.51", "P 0.00 0.00 -2.95", "P 0.00 -2.95 0.00", "P 2.95 0.00 0.00", "P -2.95 0.00 0.00", "P 0.00 2.95 0.00", "P 0.00 0.00 2.95"]}, "Bader_charges_and_volumes_in_r²SCAN": "He -0.07 e and 6.6 Å³; the perfect host's In +0.98 e and 21.6 Å³; the perfect host's P -0.98 e and 30.0 Å³", "elastic_dipole_eV": {"r²SCAN": [1.7, 1.7, 1.7, 0.0, 0.0, 0.0], "HSE06": [1.7, 1.7, 1.7, 0.0, 0.0, 0.0], "PBEsol": [1.6, 1.6, 1.6, 0.0, 0.0, 0.0]}, "relaxation_volume_Å3": {"r²SCAN": 4.0, "HSE06": 3.9, "PBEsol": 3.8}}, "saddle": {"charge": 0, "net_spin_μB": 0, "structure_in_r²SCAN": {"point_group_within_0.04_Å": "3m", "in_words": "One He lies between the sites, with 3 P at 2.51 Å and 3 In at 2.53 Å.", "nearest_atoms_Å": ["He 0.00 0.00 0.00", "P 2.23 -0.81 -0.81", "P -0.81 2.23 -0.81", "P -0.81 -0.81 2.23", "In 0.75 -2.30 0.75", "In -2.30 0.75 0.75", "In 0.75 0.75 -2.30"]}, "Bader_charges_and_volumes_in_r²SCAN": "He -0.07 e and 6.5 Å³", "elastic_dipole_eV": {"r²SCAN": [2.7, 2.7, 2.7, -1.4, -1.4, -1.4], "HSE06": [2.7, 2.7, 2.7, -1.4, -1.4, -1.4], "PBEsol": [2.6, 2.6, 2.6, -1.3, -1.3, -1.3]}, "relaxation_volume_Å3": {"r²SCAN": 6.4, "HSE06": 6.3, "PBEsol": 6.2}}, "hop": {"largest_moves_between_its_ends": "He by (1.5, 1.5, 1.5) Å", "barrier_eV": {"r²SCAN": 0.55, "HSE06": 0.52, "PBEsol": 0.49}, "migration_dipole_eV": {"r²SCAN": [1.1, 1.1, 1.1, -1.4, -1.4, -1.4], "HSE06": [1.0, 1.0, 1.0, -1.4, -1.4, -1.4], "PBEsol": [1.0, 1.0, 1.0, -1.3, -1.3, -1.3]}, "migration_volume_Å3": {"r²SCAN": 2.5, "HSE06": 2.4, "PBEsol": 2.4}, "slopes_of_the_barrier": {"meV_per_%_of_biaxial_strain": {"(0 0 1), (0 1 0), (1 0 0)": {"r²SCAN": -10, "HSE06": -10, "PBEsol": -9}}, "meV_per_%_of_strain_under_uniaxial_stress": {"[1 1 0], [0 1 1], [1 0 1]": {"r²SCAN": 9, "HSE06": 9, "PBEsol": 9}, "[1 -1 0], [1 0 -1], [0 1 -1]": {"r²SCAN": -19, "HSE06": -19, "PBEsol": -18}}}, "classical_rates_with_an_assumed_prefactor_of_1e13_per_s": {"at_400_°C": {"log10_of_hops_per_s": {"r²SCAN": 8.9, "HSE06": 9.1, "PBEsol": 9.3}, "factor_at_1_GPa_of_pressure": {"r²SCAN": 0.77, "HSE06": 0.77, "PBEsol": 0.77}, "range_of_the_methods_in_decades": 0.4}}}, "agreement_of_the_methods": "Each of the defect's volumes and slopes has 3 methods. Of the 6 that aren't close to zero, they agree on every sign, and their range is a median 5% of the largest size.", "series_in_r²SCAN": {"hydrostatic_pressure": {"volume_change_%": [-1.5, 0.0, 1.5], "pressure_GPa": [1.06, 0.0, -0.99], "lowest_form": {"change_in_formation_energy_meV": [26, 0, -25], "mean_distance_from_He_to_its_4_nearest_In_Å": [2.603, 2.616, 2.629]}, "saddle": {"change_in_formation_energy_meV": [42, 0, -40], "mean_distance_from_He_to_its_3_nearest_P_Å": [2.496, 2.509, 2.521]}, "barrier_eV": [0.563, 0.547, 0.531]}, "biaxial_strain_on_(0 0 1)_unless_another_is_named": {"strain_%": [-2.0, -1.0, 0.0, 1.0, 2.0], "stress_GPa": [-1.98, -0.96, 0.0, 0.9, 1.75], "volume_change_per_unit_strain": 0.91, "lowest_form": {"change_in_formation_energy_meV": [38, 17, 0, -14, -24], "mean_distance_from_He_to_its_4_nearest_In_Å": [2.602, 2.609, 2.616, 2.623, 2.631]}, "saddle": {"change_in_formation_energy_meV": [52, 26, 0, -24, -48], "mean_distance_from_He_to_its_3_nearest_P_Å": [2.495, 2.502, 2.509, 2.516, 2.523]}, "barrier_eV": [0.561, 0.555, 0.547, 0.536, 0.523]}, "uniaxial_stress_along_[1 1 0]_unless_another_is_named": {"strain_%": [-1.0, 0.0, 1.0], "stress_GPa": [-0.94, 0.0, 0.91], "volume_change_per_unit_strain": 0.45, "lowest_form": {"change_in_formation_energy_meV": [8, 0, -7], "mean_distance_from_He_to_its_4_nearest_In_Å": [2.612, 2.616, 2.62]}, "saddle": {"direction": ["[1 1 0]", null, "[1 -1 0]"], "change_in_formation_energy_meV": [-2, 0, -26], "mean_distance_from_He_to_its_3_nearest_P_Å": [2.508, 2.509, 2.516]}, "barrier_eV": [0.537, 0.547, 0.528]}}, "run_times": ["r²SCAN relaxation and search for lower states of the perfect supercell, in the DFT code (256 atoms): 167 s on 32 vCPUs (AMD EPYC).", "r²SCAN relaxation and search for lower states, in the DFT code (257 atoms): 292 s on 32 vCPUs (AMD EPYC 9755).", "r²SCAN relaxations and searches for lower states under strain of the perfect supercell, in the DFT code, 4 runs (256 atoms): 262 to 510 s each on 32 vCPUs (AMD EPYC).", "r²SCAN relaxations and searches for lower states under strain, in the DFT code (257 atoms): 2,306 s on 32 vCPUs (Intel Xeon 6975P-C).", "r²SCAN saddle search and search for lower states, in the DFT code (257 atoms): 1,023 s on 32 vCPUs (AMD EPYC 9755).", "r²SCAN saddle searches and searches for lower states under strain, in the DFT code (257 atoms): 2,289 s on 32 vCPUs (AMD EPYC 9755).", "HSE06 relaxation and search for lower states of the perfect supercell, in the DFT code (256 atoms): 72 s on one H200.", "HSE06 relaxation and search for lower states, in the DFT code (257 atoms): 69 s on one H100.", "HSE06 saddle search and search for lower states, in the DFT code (257 atoms): 88 s on one H100.", "PBEsol relaxation and search for lower states of the perfect supercell, in the DFT code (256 atoms): 129 s on 32 vCPUs (AMD EPYC).", "PBEsol relaxation and search for lower states, in the DFT code (257 atoms): 193 s on 32 vCPUs (AMD EPYC 9755).", "PBEsol saddle search and search for lower states, in the DFT code (257 atoms): 225 s on 32 vCPUs (AMD EPYC 9755)."]}